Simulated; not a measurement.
{"formula": "Pb2Ga(SeO3)2BrF2", "space_group": "P2_1", "property": "Bader charges", "method": {"name": "r²SCAN, with Bader's analysis of the density", "program": "our DFT code", "known_error": "In our tests on over 100 crystals, our DFT code's and VASP's mean charges of an element differed by 0.01 e in the median, and by about 0.3 e at most, in perchlorates, where our DFT code's match a calculation with all the electrons."}, "notes": ["Sites are numbered by element in the order of the structure's list, and are given only where an element's atoms differ by 0.05 e or more.", "A Bader charge is not an oxidation state: in a salt it's usually smaller, and in an alloy it also counts how the atoms share the space.", "Our own script averages the atoms' charges, and gives any maximum of the density on a bond between two like atoms of a non-metal or metalloid to those atoms.", "The values leave out spin–orbit coupling.", "The remaining notes are on the crystal's structure and ground state.", "The gap in r²SCAN is typically 20 to 30% too narrow, by our tests.", "With spin–orbit coupling a gap in r²SCAN is usually too narrow, so it needn't be nearer the real one than the gap without."], "values": {"mean_charges_e": {"Pb": 1.47, "Ga": 2.13, "Se": 2.07, "Br": -0.63, "O": -1.16, "F": -0.79}, "charges_of_unlike_sites_e": {"Pb1": 1.5, "Pb2": 1.45}, "mean_basin_volumes_Å3": {"Pb": 22.3, "Ga": 6.8, "Se": 15.0, "Br": 33.0, "O": 13.9, "F": 14.6}}, "structure": {"cell": {"a": 8.42, "b": 5.409, "c": 10.705, "beta": 111.35}, "sites": [["Pb", "2a", 0.176, 0, 0.1853], ["Pb", "2a", 0.3045, 0.4465, 0.5096], ["Ga", "2a", 0.3219, 0.4484, 0.9476], ["Se", "2a", 0.123, 0.9502, 0.8057], ["Se", "2a", 0.491, 0.4461, 0.2719], ["Br", "2a", 0.1166, 0.9319, 0.4507], ["O", "2a", 0.0884, 0.4033, 0.2611], ["O", "2a", 0.1256, 0.2189, 0.8934], ["O", "2a", 0.17, 0.7333, 0.9332], ["O", "2a", 0.3237, 0.3862, 0.1254], ["O", "2a", 0.4222, 0.6935, 0.3352], ["O", "2a", 0.4406, 0.2195, 0.364], ["F", "2a", 0.3316, 0.493, 0.7792], ["F", "2a", 0.4746, 0.1552, 0.9692]], "relaxed_in": "r²SCAN", "starting_structure": "a calculated one from the Open Quantum Materials Database"}, "ground_state": {"method": "r²SCAN", "program": "our DFT code", "energy_above_hull_meV_per_atom": 0, "magnetic_order": "none"}, "run_times": {"this_property": ["Our DFT code, r²SCAN single point with Bader charges (28 atoms, 96 k-points): 15 s on 16 vCPUs (AMD EPYC)."]}}